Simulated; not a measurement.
{"formula": "RbTl3I4", "space_group": "Cmmm", "property": "band gap", "method": {"name": "HSE06, without phonons or spin–orbit coupling, but for the values that name the coupling", "program": "dft", "known_error": "In our tests on ten halides of Tl or Pb, HSE06 without spin–orbit coupling missed the measured gap by 0.3 eV on average, either way."}, "notes": ["The change that spin–orbit coupling makes to the gap is from HSE06 made self-consistent with it.", "In our tests on five halides of Tl or Pb, HSE06's gap with the coupling was 0.4 to 1.0 eV narrower than the measured one.", "Coordinates of k are in the reciprocal axes of the conventional cell."], "values": {"band_gap_eV": 2.93, "gap_type": "direct", "valence_top_at": "zone-boundary point k = (0, 1, 0.5)", "conduction_bottom_at": "zone-boundary point k = (0, 1, 0.5)", "least_direct_gap_eV": 2.93, "band_gap_with_spin_orbit_eV": 2.44, "least_direct_gap_with_spin_orbit_eV": 2.44}, "structure": {"cell": {"a": 9.972, "b": 14.081, "c": 4.973}, "sites": [["Rb", "2a", 0, 0, 0], ["Tl", "2b", 0.5, 0, 0], ["Tl", "4f", 0.25, 0.25, 0.5], ["I", "4h", 0.2572, 0, 0.5], ["I", "4i", 0, 0.2534, 0]], "relaxed_in": "r²SCAN+rVV10", "starting_structure": "a calculated one from the Alexandria database"}, "ground_state": {"method": "r²SCAN+rVV10", "program": "dft", "energy_above_hull_meV_per_atom": 21, "band_gap_eV": 2.59, "band_gap_with_spin_orbit_eV": 2.11, "magnetic_order": "none"}, "notes_on_the_results": {"notes": ["The valence bands are as high at Γ, to within 0.01 eV."]}, "run_times": {"this_property": ["HSE06 single point with band energies, 2 runs (8 atoms): 9 s (12 k-points, bands at 1 k-point) and 28 s (45 k-points, bands at 4 k-points) on 16 vCPUs (Intel Xeon).", "HSE06+SOC single point with band energies (8 atoms, 12 k-points, bands at 1 k-point): 72 s on 16 vCPUs (Intel Xeon).", "Together these used 29 vCPU-minutes."]}}